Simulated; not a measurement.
{"formula": "CaMgAgSn2", "space_group": "I-4m2", "property": "electric field gradients and quadrupole couplings", "method": {"name": "r²SCAN", "program": "dft", "known_error": "In our tests on 74 crystals, 83 quadrupole couplings of various elements lay typically 10% from the measured ones, and within 25% four times in five, though small ones can be far off."}, "notes": ["The gradients are for atoms at rest. Vzz is the tensor's principal value of largest size. A coupling is the size of eQVzz/h, for the isotope's tabulated quadrupole moment Q (Stone, IAEA, INDC(NDS)-0833, 2021).", "Spin–orbit coupling is left out, which can move the gradients at and beside Sn. In our tests it moved some heavy elements' by next to nothing, and Bi's in Bi₂Se₃ by over half."], "caution": "Some of these results are doubtful; see the notes after them.", "structure": {"cell": {"a": 4.522, "c": 12.377}, "sites": [["Ca", "2a", 0, 0, 0], ["Mg", "2c", 0, 0.5, 0.25], ["Ag", "2d", 0, 0.5, 0.75], ["Sn", "4e", 0, 0, 0.3879]], "relaxed_in": "r²SCAN", "starting_structure": "a calculated one from the Alexandria database"}, "values": {"sites": {"Ca": {"Vzz_1e21_V_per_m2": 0.73, "asymmetry": 0.0, "isotope": "43Ca", "quadrupole_coupling_size_MHz": 0.719, "highest_NQR_line_MHz": 0.154}, "Mg": {"Vzz_1e21_V_per_m2": -0.75, "asymmetry": 0.0, "Vzz_axis": "along c", "isotope": "25Mg", "quadrupole_coupling_size_MHz": 3.6, "highest_NQR_line_MHz": 1.08}, "Ag": {"Vzz_1e21_V_per_m2": -2.87, "asymmetry": 0.0}, "Sn": {"Vzz_1e21_V_per_m2": -9.92, "asymmetry": 0.7}}}, "ground_state": {"method": "r²SCAN", "program": "dft", "energy_above_hull_meV_per_atom": 25, "magnetic_order": "none"}, "notes_on_the_results": {"notes": ["At Ca, Ag and Sn, a coarser mesh of k-points may change the gradient by up to a quarter, or by 0.04 × 10²¹ V/m² where it is small."]}, "run_times": {"this_property": ["r²SCAN single point with electric field gradients, 2 runs (5 atoms): 16 s (1,600 k-points) and 26 s (3,200 k-points) on 4 vCPUs (AMD EPYC)."]}}